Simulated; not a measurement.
{"formula": "Rb2SnO2S", "space_group": "Cmcm", "property": "Bader charges", "method": {"name": "r²SCAN, with Bader's analysis of the density", "program": "our DFT code", "known_error": "In our tests on over 100 crystals, our DFT code's and VASP's mean charges of an element differed by 0.01 e in the median, and by about 0.3 e at most, in perchlorates, where our DFT code's match a calculation with all the electrons."}, "notes": ["A Bader charge is not an oxidation state: in a salt it's usually smaller, and in an alloy it also counts how the atoms share the space.", "Our own script averages the atoms' charges, and gives any maximum of the density on a bond between two like atoms of a non-metal or metalloid to those atoms.", "The values leave out spin–orbit coupling.", "The remaining notes are on the crystal's structure and ground state.", "The gap in r²SCAN is typically 20 to 30% too narrow, by our tests."], "values": {"mean_charges_e": {"Rb": 0.84, "Sn": 2.21, "O": -1.33, "S": -1.23}, "mean_basin_volumes_Å3": {"Rb": 26.4, "Sn": 13.0, "O": 17.0, "S": 35.6}}, "structure": {"cell": {"a": 10.778, "b": 8.591, "c": 5.841}, "sites": [["Rb", "8g", 0.1762, 0.1664, 0.25], ["Sn", "4c", 0, 0.5665, 0.25], ["O", "8e", 0.3756, 0, 0], ["S", "4c", 0, 0.8427, 0.25]], "relaxed_in": "r²SCAN", "starting_structure": "a calculated one, made by putting other elements into a structure from the Materials Project or the Crystallography Open Database and relaxing it with the learned potential PET-OMat"}, "ground_state": {"method": "r²SCAN", "program": "our DFT code", "energy_above_hull_meV_per_atom": 0, "magnetic_order": "none"}, "run_times": {"this_property": ["Our DFT code, r²SCAN single point with Bader charges (12 atoms, 160 k-points): 34 s on 4 vCPUs (Intel Xeon)."]}}